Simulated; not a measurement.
{"formula": "Ba2BePaS5", "space_group": "P2_1", "property": "a calculation that gave no result", "of": {"calculation": "Bader's analysis"}, "method": {"name": "Bader's analysis, for the crystal as relaxed in r²SCAN+rVV10", "program": "dft"}, "notes": ["The remaining notes are on the crystal's structure and ground state.", "Few compounds of Pa have been made, so a missing competing phase is likelier than usual.", "A partly filled 5f shell has several states in r²SCAN, and a calculation can end in one that is up to 0.1 eV per atom above the lowest, with another gap and another ranking of the magnetic orders. An order of the 5f electrons can distort a crystal far more here than it really does: in our tests it strained a cubic one by 3.5%.", "r²SCAN puts the filled 5f levels of protactinium too high and the empty ones too low, so the real gap may be much wider than r²SCAN's.", "The ground state's band edges weren't searched for again with spin–orbit coupling, so its gap with that may be too wide. The ground state's two gaps alone don't show whether spin–orbit coupling has inverted the bands.", "With spin–orbit coupling a gap in r²SCAN+rVV10 is usually too narrow, unless the bands are inverted, so it needn't be nearer the real one than the gap without.", "r²SCAN+rVV10 can choose the wrong magnetic order, or give one to a crystal that really has none."], "caution": "The crystal's structure or ground state is in some doubt; see the notes after the results.", "structure": {"cell": {"a": 8.332, "b": 12.941, "c": 8.918, "beta": 103.29}, "sites": [["Ba", "2a", 0.0583, 0, 0.2376], ["Ba", "2a", 0.0595, 0.3458, 0.2232], ["Ba", "2a", 0.434, 0.8414, 0.7678], ["Ba", "2a", 0.4413, 0.4966, 0.7517], ["Be", "2a", 0.2227, 0.0734, 0.8881], ["Be", "2a", 0.3421, 0.5589, 0.1206], ["Pa", "2a", 0.0872, 0.685, 0.3705], ["Pa", "2a", 0.4037, 0.1871, 0.6184], ["S", "2a", 0.0264, 0.1652, 0.9326], ["S", "2a", 0.1522, 0.3268, 0.6014], ["S", "2a", 0.1623, 0.0399, 0.6348], ["S", "2a", 0.1677, 0.6712, 0.6777], ["S", "2a", 0.2511, 0.9341, 0.9989], ["S", "2a", 0.2607, 0.4349, 0.999], ["S", "2a", 0.3314, 0.1732, 0.3164], ["S", "2a", 0.3446, 0.541, 0.3561], ["S", "2a", 0.3452, 0.8236, 0.3905], ["S", "2a", 0.4767, 0.1548, 0.9303]], "relaxed_in": "r²SCAN+rVV10", "starting_structure": "a calculated one from the Alexandria database"}, "ground_state": {"method": "r²SCAN+rVV10", "program": "dft", "energy_above_hull_meV_per_atom": 45, "magnetic_order": "antiferromagnetic"}, "notes_on_the_results": {"notes": ["The DFT code has no result, since this run didn't finish.", "The remaining notes are on the crystal's structure and ground state.", "The crystal's relaxation began in space group Cmc2_1 with 18 atoms in the primitive cell, and didn't keep that symmetry.", "The ground state's moments on protactinium are the spins alone, without the orbital moments that spin–orbit coupling brings. The real moments on protactinium, and their order, may be quite different, or they may vanish.", "Against the structure on which the magnetic orders were first compared, the lowest one's relaxation strains the crystal by up to 3.6% and shifts atoms by up to 0.52 Å."]}, "run_times": {"this_calculation": ["r²SCAN+rVV10 single point with Bader charges, unfinished (72 atoms, 48 k-points, spin-polarised): 5.0 h on 16 vCPUs (Intel Xeon)."]}}